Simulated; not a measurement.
{"formula": "C18H17IO3", "space_group": "P2_1", "property": "effective masses", "method": {"name": "r²SCAN+rVV10 without spin–orbit coupling or phonons, as the bare bands' conductivity masses, averaged over each edge's carriers at 300 K", "program": "The DFT code and BoltzTraP2 26.3.1"}, "notes": ["A carrier's mass is the harmonic mean over directions.", "The distance to the next band is the least at one k-point, among the states within 0.1 eV of the edge.", "A density-of-states mass gives the effective density of states at 300 K, and can lie under the conductivity mass where a band isn't parabolic.", "Values are capped at 50 mₑ. A heavier mass is only rough, and the interpolation's noise can make it far too light.", "Coordinates of k are in the reciprocal axes of the conventional cell."], "caution": "The crystal's structure or ground state is in some doubt; see the notes after the results.", "structure": {"cell": {"a": 9.571, "b": 6.902, "c": 11.591, "beta": 92.21}, "sites": [["C", "2a", 0.0096, 0.005, 0.1281], ["C", "2a", 0.0172, 0.3462, 0.8011], ["C", "2a", 0.0349, 0.5048, 0.2655], ["C", "2a", 0.0625, 0.6761, 0.1905], ["C", "2a", 0.0596, 0.2351, 0.5338], ["C", "2a", 0.1157, 0.9983, 0.0506], ["C", "2a", 0.1149, 0, 0.6945], ["C", "2a", 0.1285, 0.3661, 0.7166], ["C", "2a", 0.1582, 0.1929, 0.6392], ["C", "2a", 0.1695, 0.6721, 0.1122], ["C", "2a", 0.1966, 0.831, 0.0432], ["C", "2a", 0.3105, 0.186, 0.6057], ["C", "2a", 0.3423, 0.1736, 0.4886], ["C", "2a", 0.4098, 0.6594, 0.4672], ["C", "2a", 0.4049, 0.1671, 0.2537], ["C", "2a", 0.4249, 0.1863, 0.6839], ["C", "2a", 0.4379, 0.6727, 0.3511], ["C", "2a", 0.4778, 0.1631, 0.4514], ["H", "2a", 0.0476, 0.7574, 0.4405], ["H", "2a", 0.0587, 0.3715, 0.2192], ["H", "2a", 0.0561, 0.6317, 0.8649], ["H", "2a", 0.0579, 0.1139, 0.4733], ["H", "2a", 0.1093, 0.5099, 0.34], ["H", "2a", 0.0942, 0.3651, 0.4902], ["H", "2a", 0.128, 0.8845, 0.6317], ["H", "2a", 0.135, 0.1214, -0.0047], ["H", "2a", 0.1859, 0.9663, 0.768], ["H", "2a", 0.2311, 0.541, 0.1039], ["H", "2a", 0.2799, 0.8241, 0.9825], ["H", "2a", 0.2578, 0.1752, 0.4243], ["H", "2a", 0.2702, 0.6053, 0.5798], ["H", "2a", 0.3352, 0.0418, 0.2589], ["H", "2a", 0.3445, 0.301, 0.2619], ["H", "2a", 0.3506, 0.6742, 0.2889], ["H", "2a", 0.4556, 0.1652, 0.1713], ["O", "2a", 0.1833, 0.5241, 0.7013], ["O", "2a", 0.2763, 0.6473, 0.4988], ["O", "2a", 0.4857, 0.6582, 0.6604], ["I", "2a", 0.406, 0.2123, 0.8647]], "relaxed_in": "r²SCAN+rVV10", "starting_structure": "a measured one from the Crystallography Open Database"}, "values": {"electron_mass_mₑ": 16, "electron_masses_by_direction_mₑ": {"along b": 10, "at 12° from the normal to the bc plane": 16, "at 12° from c": 42}, "electron_density_of_states_mass_mₑ": 9.1, "effective_density_of_conduction_states_at_300_K_per_cm3": 6.9e+20, "conduction_bottom_at": "zone-boundary point k = (0.5, 0, −0.5)", "distance_to_the_next_conduction_band_eV": 0.0, "hole_mass_mₑ": 4.3, "hole_masses_by_direction_mₑ": {"along b": 1.5, "along c": 31, "normal to the bc plane": "over 50"}, "hole_density_of_states_mass_mₑ": 5.2, "effective_density_of_valence_states_at_300_K_per_cm3": 2.9e+20, "valence_top_at": "Γ", "distance_to_the_next_valence_band_eV": 0.54}, "ground_state": {"method": "r²SCAN+rVV10", "program": "dft", "energy_above_hull_meV_per_atom": 193, "magnetic_order": "none"}, "notes_on_the_results": {"notes": ["Holes, whose edge lies at Γ: 1.53 mₑ along b, 30.8 along c and 170 normal to the bc plane, with a harmonic mean of 4.33. Their density-of-states mass, with all bands and valleys, is 5.17 mₑ. At the edge's own wavevector, the next band lies 0.76 eV lower. Among the states within 0.1 eV of the edge, that vertical distance falls to about 0.54 eV.", "The remaining notes are on the crystal's structure and ground state.", "In our tests on crystals of molecules, so narrow a gap in r²SCAN+rVV10 was typically 25 to 40% narrower than HSE06's, which may itself be too narrow."], "on_the_method": {"known_error": "We have no test on crystals of molecules or on bands as narrow as its electrons' and holes', whose masses depend strongly on the functional, and whose real carriers often hop as small polarons."}}, "run_times": {"this_property": ["r²SCAN+rVV10 single point with band energies, 4 runs (78 atoms, 18 k-points): from 18 s (bands at 26 k-points) to 3.4 min (bands at 167 k-points) on 16 vCPUs, summing to 7.8 min.", "BoltzTraP2, band interpolation and Boltzmann transport (78 atoms, 4 bands, 157 irreducible k-points): 2 s on 4 vCPUs (Intel Xeon).", "Together these used 2.1 vCPU-hours."]}}